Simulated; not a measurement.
{"formula": "TlBiZn2Cl8", "space_group": "R-3", "property": "electric field gradients and quadrupole couplings", "method": {"name": "r²SCAN+rVV10", "program": "dft", "known_error": "In our tests on 74 crystals, 83 quadrupole couplings of various elements lay typically 10% from the measured ones, and within 25% four times in five, though small ones can be far off."}, "notes": ["The gradients are for atoms at rest. Vzz is the tensor's principal value of largest size. A coupling is the size of eQVzz/h, for the isotope's tabulated quadrupole moment Q (Stone, IAEA, INDC(NDS)-0833, 2021, and for Bi arXiv:2503.19488). A site's number counts its element's sites in the structure's order. The gradients are calculated with harder PAW data than usual, which can change the gradients at elements other than Bi by about a tenth.", "Spin–orbit coupling is left out, which can move the gradients at and beside Tl and Bi. In our tests it moved some heavy elements' by next to nothing, and Bi's in Bi₂Se₃ by over half.", "The remaining notes are on the crystal's structure and ground state.", "Without spin–orbit coupling, the gap in r²SCAN+rVV10 of a compound of Pb, Bi or Po can be far wider than the real one, as it is in PbTe and Bi₂Te₃.", "With spin–orbit coupling a gap in r²SCAN+rVV10 is usually too narrow, so it needn't be nearer the real one than the gap without."], "caution": "Some of these results are doubtful; see the notes after them.", "structure": {"cell": {"a": 6.32, "c": 27.235}, "sites": [["Tl", "3a", 0, 0, 0], ["Bi", "3b", 0, 0, 0.5], ["Zn", "6c", 0, 0, 0.2555], ["Cl", "6c", 0, 0, 0.3356], ["Cl", "18f", 0.0092, 0.3174, 0.8912]], "relaxed_in": "r²SCAN+rVV10", "starting_structure": "a calculated one from the Alexandria database"}, "values": {"sites": {"Tl": {"Vzz_1e21_V_per_m2": 2.87, "asymmetry": 0.0}, "Bi": {"Vzz_1e21_V_per_m2": -1.3, "asymmetry": 0.0, "Vzz_axis": "along c", "isotope": "209Bi", "quadrupole_coupling_size_MHz": 13.3, "highest_NQR_line_MHz": 2.22}, "Zn": {"Vzz_1e21_V_per_m2": -5.08, "asymmetry": 0.0, "isotope": "67Zn", "quadrupole_coupling_size_MHz": 15.0, "highest_NQR_line_MHz": 4.5}, "Cl1": {"Vzz_1e21_V_per_m2": 12.2, "asymmetry": 0.0, "isotope": "35Cl", "quadrupole_coupling_size_MHz": 24.0, "highest_NQR_line_MHz": 12.0}, "Cl2": {"Vzz_1e21_V_per_m2": 11.9, "asymmetry": 0.8, "isotope": "35Cl", "quadrupole_coupling_size_MHz": 23.4, "highest_NQR_line_MHz": 12.9}}}, "ground_state": {"method": "r²SCAN+rVV10", "program": "dft", "energy_above_hull_meV_per_atom": 37, "magnetic_order": "none"}, "notes_on_the_results": {"notes": ["By Löwdin's projections, Bi's p orbital along the axis of Vzz holds 0.60 electrons, and the two across it 0.59 each on average. These counts move charge from anions to cations, so they compare only between sites with like neighbours, and to about 0.03 electron. In our tests an imbalance of under 0.2 electron followed the gradient poorly.", "Where the asymmetry is near 1, Vzz's sign and axis say little."]}, "run_times": {"this_property": ["r²SCAN+rVV10 single point with electric field gradients (12 atoms, 196 k-points, 800 eV cutoff): 22 s on 16 vCPUs (Intel Xeon).", "r²SCAN+rVV10 single point (12 atoms, 196 k-points): 13 s on 16 vCPUs (Intel Xeon).", "Together these used 9.3 vCPU-minutes."]}}